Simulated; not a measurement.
{"material": "NiAl(110) on C(0001) (graphite structure)", "family": "metal films on covalent crystals", "design": {"metal": "NiAl(110)", "substrate": "graphite(0001)"}, "interface": "NiAl(110) on C(0001) (graphite structure)", "metal_structure": "caesium chloride", "model": "A clean film on a clean face, at 0 K. It is strained to a common cell with at least six of its atoms to a layer, and never to a smaller one or a multiple of that, even where the two lattices match, so it usually meets the face at many different sites. The work of adhesion is the work to part them, or twice the metal's surface energy if that is less. The contact angle follows from it by the Young–Dupré equation.", "method": "r²SCAN+rVV10 with PAW at 450 eV, in the DFT code. The learned potential PET-MAD searched for the face's reconstruction and the film's placing, and DFT relaxed the lowest that it found, with the ceramic's lower half held and the film's outer layers rigid. There is no dipole correction. The ceramic's surface energy is for a slab 50 Å thick, with four times the layers of the one under the film and all its atoms free, by r²SCAN+rVV10, with its own PAW datasets and a smooth cutoff centred on 450 eV, with a dipole correction and 0.05 eV of smearing. A slab half as thick gives the same within 1%. Each material's crystal, the ceramic's surface energy, the metal's and an insulator's band edges were calculated once beforehand, and aren't among this design's timed runs. The crystals and edges are from the DFT code, and a surface energy whose method isn't given above is from the DFT code.", "check_against_measurements": {"summary": "This method failed its check. The work of adhesion was compared with published wetting, mostly read at second hand. Nearly all is of liquid drops, whose works were divided by 0.78, the median ratio of the liquids' measured tensions to the calculated surface energies. On 27 pairs, changes were 0.65 J/m² off, where 0.45 was allowed and predicting none gives 0.61, and the values were 0.7 J/m² too high on average, perhaps because the measured faces were oxidised. Changes of metal on one crystal were 0.44 off, against 0.70, and changes of crystal 0.92, against 0.36. The angle was not scored, and the height and the barrier are unchecked. Only six of the listed crystals were compared, and no film of Sb, Bi or a compound.", "properties": {}}, "known_limit": "The work to part is the strained film's, while the metal's surface energy is the unstrained one. The contact angle, the cap on the work of adhesion and any interface energy therefore mix the two, and may be biased where the strain changes the film's area by over 5%, as it does in this cell. The size of that bias wasn't calculated.", "warnings": ["The film is perfectly ordered, and none of its elements is let gather at a face. Its contact angle is only formal."], "caution": "Some of these results are doubtful; see the notes after them.", "work_of_adhesion_J_per_m2": 0.37, "work_to_part_J_per_m2": 0.37, "work_to_part_before_sides_relax_J_per_m2": 0.38, "work_to_part_by_PET_MAD_J_per_m2": 0.01, "given_back_as_sides_relax_J_per_m2": {"film": 0.0, "ceramic": 0.0}, "contact_angle_degrees": 144, "metal_surface_energy_J_per_m2": 2.0, "ceramic_surface_energy_mean_of_both_faces_J_per_m2": 0.22, "first_layer_above_highest_ceramic_atom_angstrom": 3.71, "first_layer_to_nearest_ceramic_atom": {"Al–C": {"least_angstrom": 3.65, "mean_angstrom": 3.72, "film_atoms": 5, "film_atoms_near_the_least": 5, "near_means_within_angstrom": 0.35}, "Ni–C": {"least_angstrom": 3.8, "mean_angstrom": 3.86, "film_atoms": 5, "film_atoms_near_the_least": 5, "near_means_within_angstrom": 0.35}}, "in_the_top_angstrom_of_a_cell_of_the_bare_face": "2 C", "area_angstrom2": 62.6, "film_principal_strains": [0.0524, 0.0311], "angle_as_laid_between_film_shortest_in_plane_bond_and_face_shortest_repeat_degrees": 19.1, "k_mesh": [4, 3, 1], "crystals": ["NiAl is indexed in Pm-3m, with a = 2.857 Å, as DFT relaxed it. It started from the Crystallography Open Database's entry 9008802, which PET-MAD relaxed first."], "structure_relaxed_by_PET_MAD": {"cell_angstrom": [[-7.365, 0.0, 0.0], [2.455, -8.505, 0.0], [0.0, 0.0, 32.477]], "elements": ["C", "C", "C", "C", "C", "C", "C", "C", "C", "C", "C", "C", "C", "C", "C", "C", "C", "C", "C", "C", "C", "C", "C", "C", "C", "C", "C", "C", "C", "C", "C", "C", "C", "C", "C", "C", "C", "C", "C", "C", "C", "C", "C", "C", "C", "C", "C", "C", "C", "C", "C", "C", "C", "C", "C", "C", "C", "C", "C", "C", "C", "C", "C", "C", "C", "C", "C", "C", "C", "C", "C", "C", "C", "C", "C", "C", "C", "C", "C", "C", "C", "C", "C", "C", "C", "C", "C", "C", "C", "C", "C", "C", "C", "C", "C", "C", "Al", "Al", "Al", "Al", "Al", "Ni", "Ni", "Ni", "Ni", "Ni", "Al", "Al", "Al", "Al", "Al", "Ni", "Ni", "Ni", "Ni", "Ni", "Al", "Al", "Al", "Al", "Al", "Ni", "Ni", "Ni", "Ni", "Ni", "Al", "Al", "Al", "Al", "Al", "Ni", "Ni", "Ni", "Ni", "Ni"], "positions_angstrom": [[-3.719, -6.396, 5.5], [-4.947, -4.269, 5.5], [-6.174, -2.143, 5.5], [-1.264, -6.396, 5.5], [-2.492, -4.269, 5.5], [-3.719, -2.143, 5.5], [-4.947, -0.017, 5.5], [1.191, -6.396, 5.5], [-0.037, -4.269, 5.5], [-1.264, -2.143, 5.5], [-2.492, -0.017, 5.5], [-0.037, -0.017, 5.5], [-2.492, -5.687, 5.5], [-3.719, -3.561, 5.5], [-4.947, -1.434, 5.5], [-0.037, -5.687, 5.5], [-1.264, -3.561, 5.5], [-2.492, -1.434, 5.5], [-1.264, -7.813, 5.5], [-4.947, -5.687, 5.5], [-6.174, -3.561, 5.5], [-0.037, -1.434, 5.5], [1.191, -7.813, 5.5], [-3.719, -7.813, 5.5], [-3.683, -6.378, 9.065], [-4.91, -4.252, 9.065], [-6.138, -2.126, 9.065], [-1.228, -6.378, 9.065], [-2.455, -4.252, 9.065], [-3.683, -2.126, 9.065], [-4.91, 0.0, 9.065], [1.228, -6.378, 9.065], [-0.0, -4.252, 9.065], [-1.228, -2.126, 9.065], [-2.455, 0.0, 9.065], [0.0, 0.0, 9.065], [-3.683, -4.961, 9.065], [-4.91, -2.835, 9.065], [-6.138, -0.709, 9.065], [-1.228, -4.961, 9.065], [-2.455, -2.835, 9.065], [-3.683, -0.709, 9.065], [-2.455, -7.087, 9.065], [1.228, -4.961, 9.065], [0.0, -2.835, 9.065], [-1.228, -0.709, 9.065], [0.0, -7.087, 9.065], [-4.91, -7.087, 9.065], [-3.841, -6.374, 12.82], [-5.068, -4.248, 12.821], [-6.296, -2.122, 12.82], [-1.386, -6.374, 12.821], [-2.613, -4.248, 12.821], [-3.841, -2.122, 12.82], [-5.068, 0.004, 12.819], [1.069, -6.374, 12.821], [-0.158, -4.248, 12.822], [-1.386, -2.122, 12.821], [-2.613, 0.004, 12.82], [-0.158, 0.004, 12.82], [-2.613, -5.665, 12.822], [-3.841, -3.539, 12.822], [-5.068, -1.413, 12.82], [-0.158, -5.665, 12.821], [-1.386, -3.539, 12.822], [-2.613, -1.413, 12.821], [-1.386, -7.792, 12.82], [-5.068, -5.665, 12.821], [-6.296, -3.539, 12.821], [-0.158, -1.413, 12.821], [1.069, -7.792, 12.821], [-3.841, -7.792, 12.82], [-3.893, -6.364, 16.507], [-5.121, -4.239, 16.495], [-6.348, -2.112, 16.498], [-1.438, -6.365, 16.505], [-2.666, -4.238, 16.48], [-3.893, -2.112, 16.497], [-2.665, -8.491, 16.517], [1.017, -6.365, 16.505], [-0.21, -4.239, 16.489], [-1.438, -2.112, 16.487], [-0.21, -8.491, 16.5], [-5.121, -8.491, 16.509], [-3.893, -4.947, 16.493], [-5.12, -2.821, 16.496], [-6.348, -0.695, 16.51], [-1.438, -4.947, 16.494], [-2.665, -2.82, 16.485], [-3.893, -0.695, 16.506], [-2.665, -7.073, 16.513], [1.017, -4.947, 16.497], [-0.21, -2.821, 16.482], [-1.438, -0.695, 16.499], [-0.21, -7.073, 16.504], [-5.121, -7.074, 16.512], [0.141, -2.721, 21.0], [-2.312, -4.426, 20.999], [0.14, -7.825, 21.0], [-4.772, -6.124, 20.986], [-4.771, -1.021, 20.978], [0.139, -0.17, 21.113], [-2.319, -1.873, 21.114], [0.138, -5.275, 21.117], [-4.772, -3.573, 21.114], [-2.319, -6.977, 21.112], [-1.091, -1.022, 22.984], [-3.546, -2.722, 22.983], [-1.092, -6.127, 22.984], [1.365, -4.425, 22.984], [-3.546, -7.827, 22.982], [-5.999, -1.871, 23.028], [-1.09, -3.574, 23.03], [1.366, -6.975, 23.029], [-3.547, -5.275, 23.028], [-3.548, -0.173, 23.027], [0.136, -2.724, 24.956], [-2.319, -4.425, 24.956], [0.136, -7.827, 24.956], [-4.774, -6.126, 24.956], [-4.774, -1.024, 24.956], [0.136, -0.173, 24.956], [-2.319, -1.874, 24.956], [0.136, -5.276, 24.956], [-4.774, -3.575, 24.956], [-2.319, -6.977, 24.956], [-1.091, -1.023, 26.977], [-3.546, -2.724, 26.977], [-1.091, -6.126, 26.977], [1.364, -4.425, 26.977], [-3.546, -7.827, 26.977], [-6.001, -1.874, 26.977], [-1.091, -3.575, 26.977], [1.364, -6.977, 26.977], [-3.546, -5.276, 26.977], [-3.546, -0.173, 26.977]]}, "structure_relaxed_by_DFT": {"cell_angstrom": [[-7.365, 0.0, 0.0], [2.455, -8.505, 0.0], [0.0, 0.0, 32.477]], "elements": ["C", "C", "C", "C", "C", "C", "C", "C", "C", "C", "C", "C", "C", "C", "C", "C", "C", "C", "C", "C", "C", "C", "C", "C", "C", "C", "C", "C", "C", "C", "C", "C", "C", "C", "C", "C", "C", "C", "C", "C", "C", "C", "C", "C", "C", "C", "C", "C", "C", "C", "C", "C", "C", "C", "C", "C", "C", "C", "C", "C", "C", "C", "C", "C", "C", "C", "C", "C", "C", "C", "C", "C", "C", "C", "C", "C", "C", "C", "C", "C", "C", "C", "C", "C", "C", "C", "C", "C", "C", "C", "C", "C", "C", "C", "C", "C", "Al", "Al", "Al", "Al", "Al", "Ni", "Ni", "Ni", "Ni", "Ni", "Al", "Al", "Al", "Al", "Al", "Ni", "Ni", "Ni", "Ni", "Ni", "Al", "Al", "Al", "Al", "Al", "Ni", "Ni", "Ni", "Ni", "Ni", "Al", "Al", "Al", "Al", "Al", "Ni", "Ni", "Ni", "Ni", "Ni"], "positions_angstrom": [[-3.719, -6.396, 5.5], [-4.947, -4.269, 5.5], [-6.174, -2.143, 5.5], [-1.264, -6.396, 5.5], [-2.492, -4.269, 5.5], [-3.719, -2.143, 5.5], [-4.947, -0.017, 5.5], [1.191, -6.396, 5.5], [-0.037, -4.269, 5.5], [-1.264, -2.143, 5.5], [-2.492, -0.017, 5.5], [-0.037, -0.017, 5.5], [-2.492, -5.687, 5.5], [-3.719, -3.561, 5.5], [-4.947, -1.434, 5.5], [-0.037, -5.687, 5.5], [-1.264, -3.561, 5.5], [-2.492, -1.434, 5.5], [-1.264, -7.813, 5.5], [-4.947, -5.687, 5.5], [-6.174, -3.561, 5.5], [-0.037, -1.434, 5.5], [1.191, -7.813, 5.5], [-3.719, -7.813, 5.5], [-3.683, -6.378, 9.065], [-4.91, -4.252, 9.065], [-6.138, -2.126, 9.065], [-1.228, -6.378, 9.065], [-2.455, -4.252, 9.065], [-3.683, -2.126, 9.065], [-4.91, 0.0, 9.065], [1.228, -6.378, 9.065], [0.0, -4.252, 9.065], [-1.228, -2.126, 9.065], [-2.455, 0.0, 9.065], [0.0, 0.0, 9.065], [-3.683, -4.961, 9.065], [-4.91, -2.835, 9.065], [-6.138, -0.709, 9.065], [-1.228, -4.961, 9.065], [-2.455, -2.835, 9.065], [-3.683, -0.709, 9.065], [-2.455, -7.087, 9.065], [1.228, -4.961, 9.065], [0.0, -2.835, 9.065], [-1.228, -0.709, 9.065], [0.0, -7.087, 9.065], [-4.91, -7.087, 9.065], [-3.73, -6.324, 12.456], [-4.958, -4.197, 12.456], [-6.186, -2.071, 12.456], [-1.275, -6.324, 12.456], [-2.503, -4.197, 12.456], [-3.73, -2.071, 12.456], [-4.958, 0.055, 12.456], [1.18, -6.324, 12.456], [-0.048, -4.197, 12.456], [-1.275, -2.071, 12.456], [-2.503, 0.055, 12.456], [-0.048, 0.055, 12.456], [-2.503, -5.615, 12.456], [-3.73, -3.489, 12.456], [-4.958, -1.362, 12.456], [-0.048, -5.615, 12.456], [-1.275, -3.489, 12.456], [-2.503, -1.362, 12.456], [-1.275, -7.741, 12.456], [-4.958, -5.615, 12.456], [-6.186, -3.489, 12.456], [-0.048, -1.362, 12.456], [1.18, -7.741, 12.456], [-3.73, -7.741, 12.456], [-3.822, -6.392, 15.847], [-5.05, -4.266, 15.85], [-6.277, -2.14, 15.849], [-1.367, -6.392, 15.842], [-2.594, -4.266, 15.85], [-3.822, -2.14, 15.844], [-2.595, -8.518, 15.843], [1.088, -6.392, 15.843], [-0.139, -4.266, 15.848], [-1.368, -2.139, 15.847], [-0.139, -8.518, 15.838], [-5.05, -8.518, 15.848], [-3.822, -4.974, 15.848], [-5.05, -2.848, 15.849], [-6.278, -0.722, 15.848], [-1.367, -4.975, 15.846], [-2.595, -2.848, 15.847], [-3.822, -0.722, 15.84], [-2.594, -7.1, 15.846], [1.088, -4.974, 15.847], [-0.14, -2.848, 15.85], [-1.367, -0.722, 15.844], [-0.14, -7.1, 15.839], [-5.05, -7.101, 15.846], [0.142, -2.73, 19.493], [-2.314, -4.432, 19.49], [0.143, -7.834, 19.502], [-4.767, -6.134, 19.494], [-4.768, -1.03, 19.496], [0.142, -0.18, 19.636], [-2.313, -1.883, 19.635], [0.144, -5.281, 19.634], [-4.77, -3.581, 19.632], [-2.311, -6.983, 19.635], [-1.086, -1.031, 21.487], [-3.541, -2.732, 21.486], [-1.085, -6.132, 21.487], [1.37, -4.431, 21.487], [-3.54, -7.833, 21.487], [-5.996, -1.88, 21.518], [-1.086, -3.582, 21.517], [1.372, -6.982, 21.519], [-3.54, -5.282, 21.518], [-3.541, -0.18, 21.519], [0.142, -2.731, 23.444], [-2.313, -4.432, 23.444], [0.142, -7.834, 23.444], [-4.768, -6.133, 23.444], [-4.768, -1.03, 23.444], [0.142, -0.179, 23.444], [-2.313, -1.88, 23.444], [0.142, -5.282, 23.444], [-4.768, -3.581, 23.444], [-2.313, -6.983, 23.444], [-1.085, -1.03, 25.465], [-3.54, -2.731, 25.465], [-1.085, -6.133, 25.465], [1.37, -4.432, 25.465], [-3.54, -7.834, 25.465], [-5.995, -1.88, 25.465], [-1.085, -3.581, 25.465], [1.37, -6.983, 25.465], [-3.54, -5.282, 25.465], [-3.54, -0.179, 25.465]]}, "notes_on_the_results": {"warnings": ["The film lies on a thinner slab than the surface energy is for, and wasn't tried on a thicker one.", "PET-MAD has no long-range dispersion, and widens the gaps between this crystal's layers. The lowest is held 6% too wide. DFT may have stopped before the upper ones closed, so a rise of the whole top layer isn't the film's doing, and the work to part may be a little low.", "The film lies far from the ceramic, and its relaxation tested each atom's force but not the net pull on the film. So it may lie a little high, which would make the work to part a little low."]}, "run_times": ["search of a film's placings with PET-MAD (136 atoms): 219 s on 16 vCPUs (AMD EPYC).", "r²SCAN+rVV10 relaxation of a slab, 5 runs (40 to 136 atoms): 44 to 847 s each on 16 vCPUs (AMD EPYC, Intel Xeon)."]}